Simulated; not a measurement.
{"material": "Ge/In₀.₆₂₅Al₀.₃₇₅P on GaAs(110)", "family": "junctions between semiconductors of different families", "design": {"substrate": "GaAs", "face": "110", "first": "Ge", "second": "In0.625Al0.375P"}, "junction": "Ge/In₀.₆₂₅Al₀.₃₇₅P on GaAs(110)", "substrate": "GaAs", "face": "110", "method": "VASP. Each layer is strained to the substrate's lattice and relaxed in r²SCAN+rVV10. Its band edges are HSE06's, plus the shift that spin–orbit coupling gives the valence edge in r²SCAN. A superlattice of the two, relaxed in r²SCAN, lines them up. An alloy's conduction edge is the centre of its lowest unfolded valley. Its valence edge comes from the centre of its cell's three top levels, split again by the standard three-band formula, with its parents' calculated splitting under this strain and the cell's own strength of spin–orbit coupling.", "check_against_measurements": {"summary": "Against 14 measured junctions between families, the barrier for holes missed by 0.38 eV on average and by up to 0.75. Ten have germanium or its tin alloy as one side, six of them from one laboratory, and all ten steps came out too large in size. Only two join a III–V to a II–VI, and both came out about 0.2 eV too small. The other two, with silicon and copper chloride, came out 0.6 eV too small, and silicon-rich layers were left out of these rules after that was seen. Ten were measured on (001), where the offset depends on the interface's make-up, and all were calculated on (110). Barriers for electrons missed by 0.34 on average, their changes were no better than predicting none, and the gaps weren't scored.", "properties": {"barrier for holes": {"bar": "missed, with values 0.38 eV off on average against a bar of 0.34, though its error in a change is 0.17 where predicting no change has 0.49", "least_change_taken_as_resolved": "0.65 eV"}}, "failed": {"barrier for electrons": "an error in a change of 0.34 eV, against a bar of 0.17 and 0.33 for predicting no change"}}, "limits": "The atoms are at rest and the interfaces abrupt. Each layer is taken as coherent and uniform, whether or not it could be grown so. This method's gaps are mostly too small, by up to about 0.3 eV in cubic III–V compounds, 0.5 in cubic II–VI ones and 0.9 in ZnO, so it can close a narrow gap that is really open. Real interfaces between families mix and dope each other, which is left out. Against the centre of the top levels in cells of 256 atoms, in r²SCAN without spin–orbit coupling, an alloy's valence edge was mostly within 0.04 eV, but up to 0.12 too low in alloys of very unlike anions, whose highest, partly localised level lay up to 0.18 above it. The small cell also mixes the valleys, so the conduction edge can lie 0.3 eV above the cell's lowest level, and is then uncertain by about 0.1.", "definition": "A barrier is the step in energy that a carrier meets in passing from the first layer into the second, as the mean of the superlattice's two interfaces. For electrons it is the second layer's conduction edge less the first's, and for holes the first layer's valence edge less the second's.", "barriers_eV": {"HSE06": {"electrons": 0.206, "holes": 1.079}, "HSE06 with spin–orbit coupling": {"electrons": 0.206, "holes": 1.161}}, "alignment_as_calculated": "of type I, with both carriers in the first layer, though its smaller barrier is near enough to zero for the method's error to change the type", "first_layer": {"material": "Ge", "cell": "four atoms", "unstrained_a_by_Vegards_law_A": 5.65, "mean_strain_in_plane_percent": 0.02, "strain_along_growth_axis_percent": 0.04, "mean_tensile_stress_in_plane_GPa": -0.0, "mean_bond_lengths_A": {"Ge–Ge": 2.447}, "band_gap_eV": {"HSE06": 0.806, "HSE06 with spin–orbit coupling": 0.711}, "HSE06_valleys_above_conduction_edge_eV": {"L": [0.0, 0.0, -0.0, -0.0], "Γ": [0.08], "Δ": [0.24, 0.24, 0.24], "X": [0.44, 0.44, 0.44]}, "r2SCAN_splitting_of_top_two_valence_bands_eV": 0.002, "structure_before_relaxing": {"cell_A": [[3.996, 0.0, 0.0], [0.0, 5.651, 0.0], [0.0, 0.0, 3.995]], "symbols": ["Ge", "Ge", "Ge", "Ge"], "positions_A": [[0.0, 0.0, 0.999], [0.0, 1.413, 2.996], [1.998, 2.826, 2.996], [1.998, 4.238, 0.999]]}, "structure_after_relaxing": {"cell_A": [[3.996, 0.0, 0.0], [0.0, 5.651, 0.0], [0.0, 0.0, 3.997]], "symbols": ["Ge", "Ge", "Ge", "Ge"], "positions_A": [[0.0, 0.0, 0.999], [-0.0, 1.413, 2.998], [1.998, 2.826, 2.998], [1.998, 4.238, 0.999]]}}, "second_layer": {"material": "In0.625Al0.375P", "cell": "one special quasirandom structure of 32 atoms", "unstrained_a_by_Vegards_law_A": 5.727, "mean_strain_in_plane_percent": -1.33, "strain_along_growth_axis_percent": 0.76, "mean_tensile_stress_in_plane_GPa": -1.9, "mean_bond_lengths_A": {"Al–P": 2.374, "In–P": 2.523}, "band_gap_eV": {"HSE06": 2.092, "HSE06 with spin–orbit coupling": 2.078}, "HSE06_valleys_above_conduction_edge_eV": {"X": [0.15, 0.15, 0.0], "Δ": [0.26, 0.26, 0.09], "Γ": [0.23], "L": [0.62, 0.61, 0.42, 0.42]}, "splitting_of_top_two_valence_bands_from_its_parents_under_this_strain_eV": 0.058, "small_cells_own_highest_level_above_the_valence_edge_eV": 0.038, "structure_before_relaxing": {"cell_A": [[7.992, 0.0, 0.0], [0.0, 11.302, 0.0], [0.0, 0.0, 8.164]], "symbols": ["In", "P", "In", "P", "In", "P", "In", "P", "In", "P", "In", "P", "Al", "P", "Al", "P", "In", "P", "In", "P", "Al", "P", "In", "P", "Al", "P", "In", "P", "Al", "P", "Al", "P"], "positions_A": [[0.0, 0.0, 1.021], [0.0, 1.413, 3.062], [1.998, 2.826, 3.062], [1.998, 4.238, 1.021], [0.0, 0.0, 5.103], [0.0, 1.413, 7.144], [1.998, 2.826, 7.144], [1.998, 4.238, 5.103], [0.0, 5.651, 1.021], [0.0, 7.064, 3.062], [1.998, 8.476, 3.062], [1.998, 9.889, 1.021], [0.0, 5.651, 5.103], [0.0, 7.064, 7.144], [1.998, 8.476, 7.144], [1.998, 9.889, 5.103], [3.996, 0.0, 1.021], [3.996, 1.413, 3.062], [5.994, 2.826, 3.062], [5.994, 4.238, 1.021], [3.996, 0.0, 5.103], [3.996, 1.413, 7.144], [5.994, 2.826, 7.144], [5.994, 4.238, 5.103], [3.996, 5.651, 1.021], [3.996, 7.064, 3.062], [5.994, 8.476, 3.062], [5.994, 9.889, 1.021], [3.996, 5.651, 5.103], [3.996, 7.064, 7.144], [5.994, 8.476, 7.144], [5.994, 9.889, 5.103]]}, "structure_after_relaxing": {"cell_A": [[7.992, 0.0, 0.0], [0.0, 11.302, 0.0], [0.0, 0.0, 8.161]], "symbols": ["In", "P", "In", "P", "In", "P", "In", "P", "In", "P", "In", "P", "Al", "P", "Al", "P", "In", "P", "In", "P", "Al", "P", "In", "P", "Al", "P", "In", "P", "Al", "P", "Al", "P"], "positions_A": [[-0.0, -0.046, 0.989], [-0.0, 1.399, 3.06], [2.035, 2.884, 3.099], [2.107, 4.322, 1.014], [-0.0, -0.045, 5.133], [-0.0, 1.457, 7.143], [2.036, 2.899, 7.106], [1.998, 4.437, 5.111], [0.0, 5.721, 0.977], [0.0, 6.993, 3.166], [2.036, 8.442, 3.097], [1.998, 9.732, 0.919], [0.0, 5.719, 5.13], [0.0, 7.164, 7.02], [2.031, 8.428, 7.108], [2.107, 9.85, 5.207], [3.996, -0.043, 0.988], [3.996, 1.284, 3.171], [5.957, 2.884, 3.099], [5.885, 4.322, 1.014], [3.996, -0.048, 5.132], [3.996, 1.339, 7.027], [5.956, 2.899, 7.106], [5.993, 4.437, 5.111], [3.996, 5.706, 0.988], [3.996, 6.877, 3.057], [5.955, 8.442, 3.097], [5.993, 9.732, 0.919], [3.996, 5.713, 5.127], [3.996, 7.049, 7.136], [5.961, 8.428, 7.108], [5.884, 9.85, 5.207]]}}, "superlattice_before_relaxing": {"cell_A": [[7.992, 0.0, 0.0], [0.0, 11.302, 0.0], [0.0, 0.0, 32.308]], "symbols": ["Ge", "Ge", "Ge", "Ge", "Ge", "Ge", "Ge", "Ge", "Ge", "Ge", "Ge", "Ge", "Ge", "Ge", "Ge", "Ge", "Ge", "Ge", "Ge", "Ge", "Ge", "Ge", "Ge", "Ge", "Ge", "Ge", "Ge", "Ge", "Ge", "Ge", "Ge", "Ge", "Ge", "Ge", "Ge", "Ge", "Ge", "Ge", "Ge", "Ge", "Ge", "Ge", "Ge", "Ge", "Ge", "Ge", "Ge", "Ge", "Ge", "Ge", "Ge", "Ge", "Ge", "Ge", "Ge", "Ge", "Ge", "Ge", "Ge", "Ge", "Ge", "Ge", "Ge", "Ge", "In", "P", "In", "P", "In", "P", "In", "P", "In", "P", "In", "P", "Al", "P", "Al", "P", "In", "P", "In", "P", "Al", "P", "In", "P", "Al", "P", "In", "P", "Al", "P", "Al", "P", "In", "P", "In", "P", "In", "P", "In", "P", "In", "P", "In", "P", "Al", "P", "Al", "P", "In", "P", "In", "P", "Al", "P", "In", "P", "Al", "P", "In", "P", "Al", "P", "Al", "P"], "positions_A": [[0.0, 0.0, 0.999], [0.0, 1.413, 2.998], [1.998, 2.826, 2.998], [1.998, 4.238, 0.999], [0.0, 0.0, 4.996], [0.0, 1.413, 6.994], [1.998, 2.826, 6.994], [1.998, 4.238, 4.996], [0.0, 0.0, 8.993], [0.0, 1.413, 10.991], [1.998, 2.826, 10.991], [1.998, 4.238, 8.993], [0.0, 0.0, 12.99], [0.0, 1.413, 14.988], [1.998, 2.826, 14.988], [1.998, 4.238, 12.99], [0.0, 5.651, 0.999], [0.0, 7.064, 2.998], [1.998, 8.477, 2.998], [1.998, 9.889, 0.999], [0.0, 5.651, 4.996], [0.0, 7.064, 6.994], [1.998, 8.477, 6.994], [1.998, 9.889, 4.996], [0.0, 5.651, 8.993], [0.0, 7.064, 10.991], [1.998, 8.477, 10.991], [1.998, 9.889, 8.993], [0.0, 5.651, 12.99], [0.0, 7.064, 14.988], [1.998, 8.477, 14.988], [1.998, 9.889, 12.99], [3.996, 0.0, 0.999], [3.996, 1.413, 2.998], [5.994, 2.826, 2.998], [5.994, 4.238, 0.999], [3.996, 0.0, 4.996], [3.996, 1.413, 6.994], [5.994, 2.826, 6.994], [5.994, 4.238, 4.996], [3.996, 0.0, 8.993], [3.996, 1.413, 10.991], [5.994, 2.826, 10.991], [5.994, 4.238, 8.993], [3.996, 0.0, 12.99], [3.996, 1.413, 14.988], [5.994, 2.826, 14.988], [5.994, 4.238, 12.99], [3.996, 5.651, 0.999], [3.996, 7.064, 2.998], [5.994, 8.477, 2.998], [5.994, 9.889, 0.999], [3.996, 5.651, 4.996], [3.996, 7.064, 6.994], [5.994, 8.477, 6.994], [5.994, 9.889, 4.996], [3.996, 5.651, 8.993], [3.996, 7.064, 10.991], [5.994, 8.477, 10.991], [5.994, 9.889, 8.993], [3.996, 5.651, 12.99], [3.996, 7.064, 14.988], [5.994, 8.477, 14.988], [5.994, 9.889, 12.99], [7.992, 11.256, 16.976], [7.992, 1.399, 19.048], [2.035, 2.884, 19.087], [2.107, 4.322, 17.002], [0.0, 11.257, 21.121], [7.992, 1.457, 23.13], [2.036, 2.899, 23.093], [1.998, 4.437, 21.098], [0.0, 5.721, 16.965], [0.0, 6.993, 19.153], [2.036, 8.442, 19.084], [1.998, 9.732, 16.906], [0.0, 5.719, 21.118], [0.0, 7.164, 23.008], [2.031, 8.428, 23.095], [2.107, 9.85, 21.195], [3.996, 11.259, 16.976], [3.996, 1.284, 19.158], [5.957, 2.884, 19.087], [5.885, 4.322, 17.002], [3.996, 11.254, 21.12], [3.996, 1.339, 23.014], [5.956, 2.899, 23.093], [5.993, 4.437, 21.098], [3.996, 5.706, 16.975], [3.996, 6.877, 19.045], [5.955, 8.442, 19.084], [5.993, 9.732, 16.906], [3.996, 5.713, 21.114], [3.996, 7.049, 23.123], [5.961, 8.428, 23.095], [5.884, 9.85, 21.195], [7.992, 11.256, 25.137], [7.992, 1.399, 27.208], [2.035, 2.884, 27.247], [2.107, 4.322, 25.162], [0.0, 11.257, 29.281], [7.992, 1.457, 31.291], [2.036, 2.899, 31.254], [1.998, 4.437, 29.259], [0.0, 5.721, 25.125], [0.0, 6.993, 27.314], [2.036, 8.442, 27.245], [1.998, 9.732, 25.067], [0.0, 5.719, 29.278], [0.0, 7.164, 31.168], [2.031, 8.428, 31.256], [2.107, 9.85, 29.355], [3.996, 11.259, 25.136], [3.996, 1.284, 27.319], [5.957, 2.884, 27.247], [5.885, 4.322, 25.162], [3.996, 11.254, 29.28], [3.996, 1.339, 31.175], [5.956, 2.899, 31.254], [5.993, 4.437, 29.259], [3.996, 5.706, 25.136], [3.996, 6.877, 27.205], [5.955, 8.442, 27.245], [5.993, 9.732, 25.067], [3.996, 5.713, 29.275], [3.996, 7.049, 31.284], [5.961, 8.428, 31.256], [5.884, 9.85, 29.355]]}, "superlattice_after_relaxing": {"cell_A": [[7.992, 0.0, 0.0], [0.0, 11.302, 0.0], [0.0, 0.0, 32.308]], "symbols": ["Ge", "Ge", "Ge", "Ge", "Ge", "Ge", "Ge", "Ge", "Ge", "Ge", "Ge", "Ge", "Ge", "Ge", "Ge", "Ge", "Ge", "Ge", "Ge", "Ge", "Ge", "Ge", "Ge", "Ge", "Ge", "Ge", "Ge", "Ge", "Ge", "Ge", "Ge", "Ge", "Ge", "Ge", "Ge", "Ge", "Ge", "Ge", "Ge", "Ge", "Ge", "Ge", "Ge", "Ge", "Ge", "Ge", "Ge", "Ge", "Ge", "Ge", "Ge", "Ge", "Ge", "Ge", "Ge", "Ge", "Ge", "Ge", "Ge", "Ge", "Ge", "Ge", "Ge", "Ge", "In", "P", "In", "P", "In", "P", "In", "P", "In", "P", "In", "P", "Al", "P", "Al", "P", "In", "P", "In", "P", "Al", "P", "In", "P", "Al", "P", "In", "P", "Al", "P", "Al", "P", "In", "P", "In", "P", "In", "P", "In", "P", "In", "P", "In", "P", "Al", "P", "Al", "P", "In", "P", "In", "P", "Al", "P", "In", "P", "Al", "P", "In", "P", "Al", "P", "Al", "P"], "positions_A": [[0.0, 0.017, 1.003], [-0.0, 1.546, 2.94], [1.997, 2.972, 2.999], [2.006, 4.392, 1.025], [0.0, 0.16, 4.964], [0.0, 1.566, 6.967], [2.0, 2.974, 7.001], [1.999, 4.369, 5.001], [0.0, 0.143, 8.954], [0.0, 1.547, 10.953], [1.996, 2.967, 10.99], [1.998, 4.389, 8.995], [-0.0, 0.153, 12.961], [-0.0, 1.565, 14.945], [2.016, 2.941, 14.931], [2.004, 4.41, 12.972], [-0.0, 5.792, 0.976], [0.0, 7.232, 2.964], [1.995, 8.641, 2.995], [1.996, 9.897, 0.909], [-0.0, 5.783, 4.945], [0.0, 7.207, 6.943], [1.999, 8.622, 6.979], [1.997, 10.048, 4.988], [0.0, 5.803, 8.95], [-0.0, 7.216, 10.945], [1.995, 8.63, 10.993], [1.998, 10.033, 8.983], [-0.0, 5.809, 12.937], [-0.0, 7.18, 14.945], [2.025, 8.535, 14.958], [2.004, 10.04, 13.006], [3.996, 0.014, 0.959], [3.996, 1.548, 2.906], [5.995, 2.972, 2.999], [5.986, 4.392, 1.025], [3.996, 0.157, 4.937], [3.996, 1.56, 6.95], [5.992, 2.974, 7.001], [5.993, 4.369, 5.001], [3.996, 0.143, 8.946], [3.996, 1.557, 10.942], [5.996, 2.967, 10.99], [5.994, 4.389, 8.995], [3.996, 0.152, 12.939], [3.996, 1.528, 14.942], [5.976, 2.941, 14.931], [5.988, 4.41, 12.972], [3.996, 5.797, 0.992], [3.996, 7.244, 2.974], [5.997, 8.641, 2.995], [5.995, 9.897, 0.909], [3.996, 5.786, 4.952], [3.996, 7.204, 6.957], [5.993, 8.622, 6.979], [5.995, 10.048, 4.988], [3.996, 5.804, 8.973], [3.996, 7.223, 10.971], [5.996, 8.63, 10.994], [5.994, 10.033, 8.983], [3.996, 5.822, 12.973], [3.996, 7.087, 15.064], [5.967, 8.535, 14.958], [5.987, 10.04, 13.006], [7.992, 11.257, 16.966], [7.992, 1.267, 19.118], [2.032, 2.737, 19.092], [2.09, 4.141, 16.951], [-0.0, 11.093, 21.161], [7.992, 1.305, 23.161], [2.034, 2.75, 23.092], [1.998, 4.301, 21.101], [-0.0, 5.596, 16.997], [0.0, 6.839, 19.197], [2.036, 8.29, 19.079], [2.0, 9.722, 16.978], [-0.0, 5.582, 21.164], [0.0, 7.016, 23.056], [2.03, 8.28, 23.112], [2.11, 9.687, 21.206], [3.996, 11.269, 17.016], [3.996, 1.16, 19.258], [5.959, 2.737, 19.092], [5.902, 4.141, 16.951], [3.996, 11.096, 21.18], [3.996, 1.19, 23.063], [5.958, 2.75, 23.092], [5.994, 4.301, 21.101], [3.996, 5.538, 17.022], [3.996, 6.712, 19.081], [5.956, 8.29, 19.079], [5.991, 9.722, 16.978], [3.996, 5.572, 21.156], [3.996, 6.906, 23.156], [5.962, 8.28, 23.112], [5.882, 9.687, 21.206], [7.992, 11.117, 25.177], [7.992, 1.267, 27.247], [2.035, 2.749, 27.254], [2.107, 4.173, 25.164], [0.0, 11.115, 29.314], [7.992, 1.29, 31.354], [2.027, 2.784, 31.319], [1.998, 4.277, 29.276], [0.0, 5.569, 25.169], [0.0, 6.841, 27.363], [2.036, 8.286, 27.232], [1.998, 9.594, 25.074], [-0.0, 5.558, 29.326], [-0.0, 7.025, 31.238], [2.015, 8.361, 31.256], [2.102, 9.71, 29.322], [3.996, 11.119, 25.187], [3.996, 1.15, 27.367], [5.956, 2.749, 27.254], [5.885, 4.173, 25.164], [3.996, 11.106, 29.319], [3.996, 1.199, 31.231], [5.965, 2.784, 31.319], [5.993, 4.277, 29.276], [3.996, 5.553, 25.152], [3.996, 6.722, 27.218], [5.956, 8.286, 27.232], [5.993, 9.594, 25.074], [3.996, 5.555, 29.283], [3.996, 6.996, 31.237], [5.977, 8.361, 31.256], [5.89, 9.71, 29.322]]}, "run_times": ["r²SCAN+rVV10 relaxation of a strained layer in VASP, 2 runs (4 to 32 atoms): 121 to 1,028 s each on 16 vCPUs (AMD EPYC, Intel Xeon).", "r²SCAN and HSE06 levels of a strained layer in VASP, 2 runs (4 to 32 atoms): 413 to 678 s each on 16 vCPUs (AMD EPYC).", "r²SCAN levels of a strained layer, without and with spin–orbit coupling, in VASP, 2 runs (4 to 32 atoms): 45 to 268 s each on 16 vCPUs (AMD EPYC).", "r²SCAN relaxation of the superlattice in VASP (128 atoms): 3,064 s on 60 vCPUs (AMD EPYC)."]}